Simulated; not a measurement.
{"case": "Sn in place of Ge at the interface of Al(001) on Ge(001)", "method": "The results below are calculated by density functional theory, and not measured. Each follows the name of its functional. The learned potential PET-MAD relaxed 140 starting structures. From its lowest, r²SCAN in our DFT code (PAW, 500 eV, Gaussian smearing of 0.1 eV) relaxed 11 to 0.02 eV/Å on a shifted 3×3 k-mesh, and gave the listed sites' values on 5×5. The slab has a dipole correction. Its two ends are held, at the distance that PET-MAD's relaxation or else the clean cell gave, unless r²SCAN's stress across it was over 0.3 GPa and so reset that. HSE06, also in our DFT code, ran on the whole cell at r²SCAN's structures. Its value is its difference from r²SCAN on 3×3, added to r²SCAN's. Taking that on 2×2 instead moves the energies and shifts that are given by up to 0.01 eV. For 3 of HSE06's sites our DFT code warned that a state with a gap or unpaired electrons might lie lower, which wasn't pursued. Band edges are the bulk crystal's in the same functional, placed in the cell by the potential at its atoms. For the lower density, only each region's lowest site, and any undistorted rival of a distorted one, were relaxed again by r²SCAN in a wider cell, with spin where they had it and values on 3×3. The meshes leave a change of under about 0.03 eV between the densities unresolved. A site has spin only where a moment is given. Nothing has spin–orbit coupling.", "check_against_measurements": "This method failed its check against measurements: r²SCAN missed 14 segregation and partition energies at silicides and germanides by 0.46 eV (root mean square), against 0.28 eV for guessing zero, though nearly all of those rest on one study each and about half weren't at equilibrium. Its shifts at the lowest site missed 22 measured changes in the effective barrier, mostly at unknown densities of dopant, by 0.26 eV, against 0.29 eV for guessing no change, and had the right sign for only 11 of the 15 that were 0.1 eV or more. No measurement tested the segregation energy from the semiconductor's interior, which site is lowest, the barriers themselves, or any value in HSE06 or at the lower density.", "numerical_checks": "In 24 cases at contacts, r²SCAN single points in VASP came within 0.08 eV of our DFT code's for one segregation energy each and any shift, and a finer k-mesh moved those by up to 0.04 eV. A longer search found no lower site for that energy but for a form of Se in Si that only a dense sheet can take. A slab thinner by a fifth moved four dopants' energies at one contact by up to 0.07 eV from the semiconductor's interior and 0.13 eV from the metal's.", "limits": "This is one ordered interface at 0 K, with one dopant atom in each cell. It has no steps, dislocations, vacancies, clusters or second phases, which can dominate a real sample, and nothing tests whether so much of the dopant would dissolve.", "interface": "Calculated figures here are r²SCAN's, unless another method is named. Al (fcc, space group Fm-3m, with a = 3.99 Å before straining) is laid with its (001) face on Ge(001), and its [1 0 0] direction along the semiconductor's [1 1 0]. The semiconductor has r²SCAN's own lattice, and the contact is strained to fit it, by +0.5% both along that direction and across it. This orientation was picked because it fits a small cell, and needn't be the one in which a real film grows. The Ge ends in a plane of 4 Ge. The next plane has 8 Al, and the one over it 8 Al. The bonds from the semiconductor to the contact, up to 1.2 times the sum of the covalent radii, are 16 Ge–Al of 2.63 to 2.77 Å. The slab has 28 Å of the semiconductor under 16 Å of the contact. The contact's far face is held on the strained crystal's sites, and is bare. Hydrogen closes every bond of the semiconductor's far face. The learned potential PET-MAD searched over where the contact begins and how the two lie, with single atoms of Al added or removed, and r²SCAN relaxed 9 of its lowest structures. The lowest of those was taken. Short anneals with that potential then found no lower arrangement of the same atoms. The search may have missed a lower structure, and kept only abrupt ones, so any mixing or further reaction of the two crystals is left out. The structure wasn't compared with a measured one.", "definitions": "The segregation energy is that of the cell with Sn on the lowest site found at the interface, less that with it on the lowest found in one side's interior, both in place of Ge. It is negative where the dopant prefers the interface, which reaches from about 4.1 Å under the boundary to 3.9 Å over it. The boundary is the height at which Ge, below, meets Al. The energies in sites count from that lowest site at the interface. Every cell is neutral and has one dopant, so in an interior too the dopants form a sheet. Its carriers can pass to the other side, 1 to 2 nm away, so that reference isn't a bulk crystal's at a set Fermi level. The shift is the doped cell's barrier for electrons less the clean cell's, from the electrostatic potential at the deep atoms of each side, so that it includes any band bending in the first 1 to 2 nm. The barrier for holes changes by as much the other way. A barrier lies between the Fermi level and a band edge of bulk Ge, and is negative where the Fermi level is in that band. Sn was also tried in place of Al or as an interstitial, with DFT only where the potential put that near the lowest. Sites that replace different atoms are compared at the chemical potentials that the crystals Ge and Al set.", "dopant_density_in_1e14_per_cm2": 1.55, "segregation_energy_eV": {"from the interior of Ge": {"r2SCAN": -0.2, "HSE06": -0.18}}, "electron_barrier_shift_eV": {"r2SCAN": -0.01, "HSE06": -0.01}, "lowest_site_at_the_interface": {"relaxed_in": "r2SCAN", "place": "the second atomic layer of Ge", "sort": "in place of Ge", "height_over_the_boundary_A": -2.5, "neighbours": "4 Ge at 2.60 to 2.69 Å", "replaces_atom": 79}, "barriers_eV": {"r2SCAN": {"clean": {"for electrons": 0.16, "for holes": 0.19}, "doped": {"for electrons": 0.15, "for holes": 0.2}}, "HSE06": {"clean": {"for electrons": 0.41, "for holes": 0.34}, "doped": {"for electrons": 0.4, "for holes": 0.35}}}, "at_a_lower_density_in_r2SCAN": {"dopant_density_in_1e14_per_cm2": 0.78, "segregation_energy_eV": {"from the interior of Ge": null}, "electron_barrier_shift_eV": null, "neighbours_at_the_interface": "4 Ge at 2.61 to 2.68 Å"}, "over_all_sorts_of_site_in_r2SCAN": {"lowest_sort": {"at the interface": "in place of Ge", "inside Ge": "in place of Ge", "inside Al": "in place of Al"}, "segregation_energy_eV": {"from the interior of Ge": -0.2, "from the interior of Al": -1.01}, "electron_barrier_shift_eV": -0.01}, "sites": [{"relaxed_in": "r2SCAN", "place": "the interior of Ge", "sort": "in place of Ge", "height_over_the_boundary_A": -15.2, "neighbours": "4 Ge at 2.59 Å", "replaces_atom": 40, "counts_as_the_interface": false, "energy_eV": {"r2SCAN": 0.2, "HSE06": 0.18}}, {"relaxed_in": "r2SCAN", "place": "the sixth atomic layer of Ge", "sort": "in place of Ge", "height_over_the_boundary_A": -8.1, "neighbours": "4 Ge at 2.59 Å", "replaces_atom": 45, "counts_as_the_interface": false, "energy_eV": {"r2SCAN": 0.19}}, {"relaxed_in": "r2SCAN", "place": "the third atomic layer of Ge", "sort": "in place of Ge", "height_over_the_boundary_A": -3.9, "neighbours": "4 Ge at 2.59 to 2.60 Å", "replaces_atom": 78, "counts_as_the_interface": true, "energy_eV": {"r2SCAN": 0.17, "HSE06": 0.15}, "electron_barrier_shift_eV": {"r2SCAN": 0.01, "HSE06": 0.01}}, {"relaxed_in": "r2SCAN", "place": "the second atomic layer of Ge", "sort": "in place of Ge", "height_over_the_boundary_A": -2.5, "neighbours": "4 Ge at 2.60 to 2.69 Å", "replaces_atom": 79, "counts_as_the_interface": true, "energy_eV": {"r2SCAN": 0.0, "HSE06": 0.0}, "electron_barrier_shift_eV": {"r2SCAN": -0.01, "HSE06": -0.01}}, {"relaxed_in": "r2SCAN", "place": "the first atomic layer of Ge", "sort": "in place of Ge", "height_over_the_boundary_A": -1.0, "neighbours": "2 Ge at 2.65 Å and 4 Al at 2.80 to 2.88 Å", "replaces_atom": 80, "counts_as_the_interface": true, "energy_eV": {"r2SCAN": 0.06, "HSE06": 0.02}, "electron_barrier_shift_eV": {"r2SCAN": 0.01, "HSE06": 0.01}}, {"relaxed_in": "r2SCAN", "place": "the interior of Al", "sort": "in place of Al", "height_over_the_boundary_A": 6.9, "neighbours": "12 Al at 2.90 to 2.92 Å", "replaces_atom": 86, "counts_as_the_interface": false, "energy_eV": {"r2SCAN": 1.03}}, {"relaxed_in": "r2SCAN", "place": "the interior of Al", "sort": "in place of Al", "height_over_the_boundary_A": 7.0, "neighbours": "12 Al at 2.88 to 2.92 Å", "replaces_atom": 83, "counts_as_the_interface": false, "energy_eV": {"r2SCAN": 1.01}}], "change_in_an_electrons_potential_energy": {"about": "In r²SCAN, with the dopant on that lowest site: the median over the other atoms in slices of 4 Å, against the deep atoms of Ge.", "height_over_the_boundary_A": [-29, -26, -22, -18, -13, -10, -6, -2, 2, 6, 10, 14, 17], "eV": [0.0, 0.0, 0.0, 0.0, 0.0, 0.0, -0.01, 0.01, 0.01, 0.01, 0.01, 0.01, 0.01]}, "why_null": ["For the lower density's energy from Ge and the lower density's shift: the wider cell rearranged away from the dopant."], "structures": {"about": "Cartesian positions in Å, both relaxed in r²SCAN. The doped one has the lowest site at the interface, and began from PET-MAD's relaxed structure. Atoms count from 1.", "cell": [[8.0261, 0.0, 0.0], [0.0, 8.0261, 0.0], [0.0, 0.0, 60.7106]], "boundary_z": 37.21, "held_atoms": [1, 2, 8, 9, 15, 16, 22, 23, 29, 30, 31, 32, 33, 34, 35, 36, 128, 129, 133, 134, 138, 139, 143, 144, 148, 149, 153, 154, 158, 159, 163, 164], "clean": ["Ge 4.321 4.016 8.206", "Ge 3.968 6.022 9.535", "Ge 5.979 2.009 10.953", "Ge 6.029 4.016 12.371", "Ge 0.010 0.002 13.792", "Ge 0.005 2.009 15.214", "Ge 2.012 6.021 16.637", "Ge 4.321 0.003 8.206", "Ge 3.968 2.009 9.535", "Ge 5.979 6.022 10.953", "Ge 6.029 0.002 12.371", "Ge 0.010 4.015 13.792", "Ge 0.005 6.022 15.214", "Ge 2.012 2.008 16.637", "Ge 0.307 4.016 8.206", "Ge 7.981 6.022 9.535", "Ge 1.966 2.009 10.952", "Ge 2.016 4.015 12.371", "Ge 4.023 0.002 13.792", "Ge 4.018 2.009 15.214", "Ge 6.025 6.021 16.637", "Ge 0.308 0.003 8.206", "Ge 7.981 2.009 9.535", "Ge 1.966 6.022 10.952", "Ge 2.016 0.002 12.371", "Ge 4.023 4.015 13.792", "Ge 4.018 6.022 15.214", "Ge 6.025 2.008 16.637", "H 5.827 4.016 7.945", "H 3.671 4.016 6.823", "H 5.828 0.003 7.946", "H 3.671 0.003 6.823", "H 1.815 4.016 7.948", "H 7.686 4.016 6.822", "H 7.685 0.004 6.822", "H 1.815 0.003 7.946", "Ge 2.012 0.002 18.060", "Ge 4.019 4.015 19.483", "Ge 4.019 6.021 20.907", "Ge 6.026 2.008 22.330", "Ge 6.027 4.014 23.754", "Ge 0.007 0.001 25.177", "Ge 0.008 2.007 26.601", "Ge 2.014 6.020 28.024", "Ge 2.015 0.000 29.448", "Ge 4.022 4.013 30.872", "Ge 2.012 4.015 18.060", "Ge 4.019 0.001 19.483", "Ge 4.019 2.008 20.907", "Ge 6.026 6.021 22.330", "Ge 6.027 0.001 23.754", "Ge 0.007 4.014 25.177", "Ge 0.008 6.020 26.601", "Ge 2.014 2.007 28.024", "Ge 2.015 4.013 29.448", "Ge 4.021 0.000 30.872", "Ge 6.025 0.002 18.060", "Ge 0.006 4.014 19.483", "Ge 0.006 6.021 20.907", "Ge 2.013 2.008 22.330", "Ge 2.014 4.014 23.754", "Ge 4.020 0.001 25.177", "Ge 4.021 2.007 26.601", "Ge 6.027 6.020 28.024", "Ge 6.028 0.000 29.448", "Ge 0.008 4.013 30.872", "Ge 6.025 4.015 18.060", "Ge 0.006 0.001 19.483", "Ge 0.006 2.008 20.907", "Ge 2.013 6.021 22.330", "Ge 2.014 0.001 23.754", "Ge 4.020 4.014 25.177", "Ge 4.021 6.020 26.601", "Ge 6.027 2.007 28.024", "Ge 6.028 4.013 29.447", "Ge 0.009 0.000 30.872", "Ge 4.022 6.020 32.296", "Ge 6.029 2.006 33.722", "Ge 6.030 4.013 35.158", "Ge 0.011 -0.001 36.727", "Al 4.026 6.018 38.415", "Al 6.033 8.024 42.441", "Al 4.027 8.023 44.423", "Al 6.033 6.017 40.455", "Al 4.027 6.017 42.447", "Al 2.021 6.017 44.401", "Al 0.013 4.011 40.532", "Al 2.019 4.011 38.607", "Ge 4.022 2.006 32.296", "Ge 6.029 6.019 33.721", "Ge 6.030 0.000 35.158", "Ge 0.011 4.012 36.727", "Al 4.026 2.005 38.416", "Al 6.033 4.011 42.441", "Al 4.027 4.010 44.423", "Al 6.033 2.004 40.455", "Al 4.027 2.004 42.447", "Al 2.021 2.004 44.401", "Al 0.013 8.024 40.532", "Al 2.019 8.024 38.607", "Ge 0.009 6.019 32.296", "Ge 2.016 2.006 33.721", "Ge 2.017 4.013 35.158", "Ge 4.024 8.025 36.727", "Al 0.013 6.018 38.416", "Al 2.020 8.024 42.441", "Al 0.014 8.023 44.423", "Al 2.020 6.017 40.455", "Al 0.014 6.017 42.447", "Al 6.034 6.017 44.401", "Al 4.026 4.011 40.532", "Al 6.032 4.011 38.607", "Ge 0.009 2.007 32.296", "Ge 2.016 6.019 33.722", "Ge 2.017 0.000 35.158", "Ge 4.024 4.012 36.727", "Al 0.013 2.005 38.415", "Al 2.020 4.011 42.441", "Al 0.014 4.010 44.423", "Al 2.020 2.004 40.455", "Al 0.014 2.004 42.447", "Al 6.034 2.004 44.401", "Al 4.026 8.024 40.532", "Al 6.032 8.024 38.607", "Al 6.034 8.023 46.364", "Al 4.028 8.023 48.312", "Al 2.022 8.022 50.267", "Al 0.016 8.022 52.225", "Al 6.041 8.022 54.211", "Al 4.028 6.016 46.370", "Al 2.022 6.016 48.319", "Al 0.016 6.016 50.270", "Al 6.035 6.015 52.225", "Al 4.035 6.015 54.211", "Al 6.034 4.010 46.364", "Al 4.028 4.010 48.312", "Al 2.022 4.009 50.267", "Al 0.016 4.009 52.225", "Al 6.041 4.009 54.211", "Al 4.028 2.003 46.370", "Al 2.022 2.003 48.319", "Al 0.015 2.003 50.270", "Al 6.035 2.002 52.225", "Al 4.035 2.002 54.211", "Al 2.021 8.023 46.364", "Al 0.015 8.023 48.312", "Al 6.035 8.022 50.267", "Al 4.029 8.022 52.225", "Al 2.028 8.022 54.211", "Al 0.015 6.016 46.370", "Al 6.035 6.016 48.319", "Al 4.029 6.016 50.270", "Al 2.022 6.015 52.225", "Al 0.022 6.015 54.211", "Al 2.021 4.010 46.364", "Al 0.015 4.010 48.312", "Al 6.035 4.009 50.267", "Al 4.029 4.009 52.225", "Al 2.028 4.009 54.211", "Al 0.015 2.003 46.370", "Al 6.035 2.003 48.319", "Al 4.029 2.003 50.270", "Al 2.022 2.002 52.225", "Al 0.022 2.002 54.211"], "doped": ["Ge 4.321 4.016 8.141", "Ge 3.968 6.023 9.470", "Ge 5.979 2.009 10.885", "Ge 6.030 4.016 12.301", "Ge 0.010 0.003 13.721", "Ge 0.006 2.009 15.141", "Ge 2.013 6.021 16.562", "Ge 4.321 0.003 8.141", "Ge 3.968 2.009 9.470", "Ge 5.979 6.023 10.885", "Ge 6.030 0.003 12.302", "Ge 0.010 4.016 13.721", "Ge 0.006 6.022 15.141", "Ge 2.013 2.009 16.561", "Ge 0.307 4.016 8.141", "Ge 7.981 6.022 9.469", "Ge 1.966 2.010 10.885", "Ge 2.017 4.016 12.302", "Ge 4.023 0.003 13.721", "Ge 4.019 2.009 15.141", "Ge 6.026 6.022 16.562", "Ge 0.308 0.003 8.140", "Ge 7.981 2.009 9.470", "Ge 1.966 6.023 10.885", "Ge 2.017 0.003 12.302", "Ge 4.024 4.016 13.720", "Ge 4.019 6.022 15.141", "Ge 6.026 2.009 16.562", "H 5.828 4.016 7.880", "H 3.671 4.016 6.757", "H 5.828 0.003 7.880", "H 3.672 0.003 6.757", "H 1.815 4.016 7.882", "H 7.686 4.016 6.757", "H 7.685 0.004 6.756", "H 1.815 0.003 7.880", "Ge 2.014 0.002 17.982", "Ge 4.021 4.015 19.405", "Ge 4.021 6.022 20.826", "Ge 6.029 2.006 22.247", "Ge 6.029 4.014 23.664", "Ge 0.008 0.000 25.096", "Ge 0.006 2.011 26.513", "Ge 2.018 6.010 27.929", "Ge 2.017 0.001 29.326", "Ge 4.022 4.012 30.799", "Ge 2.014 4.015 17.983", "Ge 4.020 0.002 19.404", "Ge 4.021 2.007 20.827", "Ge 6.028 6.022 22.246", "Ge 6.030 0.000 23.671", "Ge 0.006 4.014 25.088", "Ge 0.007 6.015 26.515", "Ge 2.017 2.016 27.927", "Ge 2.018 4.012 29.367", "Ge 4.002 0.000 30.762", "Ge 6.027 0.002 17.983", "Ge 0.008 4.015 19.405", "Ge 0.010 6.022 20.826", "Ge 2.016 2.007 22.250", "Ge 2.016 4.014 23.671", "Ge 4.025 0.001 25.096", "Ge 4.027 2.011 26.514", "Ge 6.031 6.018 27.944", "Ge 6.031 0.001 29.367", "Ge 0.013 4.013 30.798", "Ge 6.027 4.015 17.984", "Ge 0.009 0.002 19.404", "Ge 0.010 2.007 20.826", "Ge 2.016 6.021 22.250", "Ge 2.016 0.001 23.675", "Ge 4.027 4.014 25.089", "Ge 4.027 6.016 26.514", "Ge 6.030 2.008 27.944", "Ge 6.030 4.013 29.373", "Ge 0.033 0.000 30.764", "Ge 4.002 6.036 32.203", "Ge 6.033 1.900 33.584", "Sn 6.034 4.014 35.110", "Ge 0.014 -0.004 36.707", "Al 4.031 6.034 38.429", "Al 6.036 8.023 42.450", "Al 4.032 8.023 44.433", "Al 6.036 6.019 40.465", "Al 4.031 6.020 42.456", "Al 2.023 6.016 44.407", "Al 0.007 4.011 40.549", "Al 2.023 4.010 38.650", "Ge 4.004 1.988 32.205", "Ge 6.031 6.123 33.582", "Ge 6.034 -0.003 35.118", "Ge 0.105 4.010 36.786", "Al 4.033 1.986 38.431", "Al 6.036 4.010 42.454", "Al 4.030 4.010 44.430", "Al 6.037 2.004 40.465", "Al 4.031 2.001 42.456", "Al 2.023 2.004 44.407", "Al 0.018 8.025 40.539", "Al 2.024 8.024 38.607", "Ge 0.034 6.036 32.205", "Ge 2.019 1.999 33.671", "Ge 2.019 4.013 35.112", "Ge 4.027 8.024 36.707", "Al 0.019 6.034 38.430", "Al 2.023 8.023 42.452", "Al 0.015 8.023 44.433", "Al 2.023 6.024 40.466", "Al 0.015 6.020 42.456", "Al 6.036 6.016 44.413", "Al 4.037 4.012 40.549", "Al 6.035 4.011 38.603", "Ge 0.034 1.989 32.206", "Ge 2.019 6.026 33.671", "Ge 2.020 -0.001 35.126", "Ge 3.937 4.010 36.787", "Al 0.019 1.984 38.429", "Al 2.022 4.010 42.449", "Al 0.016 4.010 44.431", "Al 2.022 1.999 40.467", "Al 0.015 2.001 42.457", "Al 6.036 2.003 44.412", "Al 4.028 8.024 40.538", "Al 6.038 8.023 38.602", "Al 6.037 8.022 46.372", "Al 4.029 8.023 48.317", "Al 2.023 8.022 50.271", "Al 0.016 8.022 52.225", "Al 6.041 8.022 54.211", "Al 4.030 6.017 46.377", "Al 2.023 6.018 48.324", "Al 0.016 6.016 50.272", "Al 6.036 6.015 52.225", "Al 4.035 6.015 54.211", "Al 6.036 4.009 46.373", "Al 4.032 4.009 48.316", "Al 2.023 4.009 50.269", "Al 0.016 4.009 52.225", "Al 6.041 4.009 54.211", "Al 4.030 2.003 46.376", "Al 2.023 2.000 48.323", "Al 0.016 2.002 50.272", "Al 6.036 2.002 52.225", "Al 4.035 2.002 54.211", "Al 2.024 8.022 46.370", "Al 0.017 8.023 48.317", "Al 6.036 8.022 50.270", "Al 4.029 8.022 52.225", "Al 2.028 8.022 54.211", "Al 0.016 6.017 46.377", "Al 6.036 6.015 48.324", "Al 4.030 6.016 50.272", "Al 2.022 6.015 52.225", "Al 0.022 6.015 54.211", "Al 2.023 4.009 46.368", "Al 0.014 4.010 48.316", "Al 6.036 4.009 50.272", "Al 4.029 4.009 52.225", "Al 2.028 4.009 54.211", "Al 0.016 2.003 46.376", "Al 6.036 2.004 48.324", "Al 4.030 2.002 50.272", "Al 2.022 2.002 52.225", "Al 0.022 2.002 54.211"]}, "run_times": ["r²SCAN relaxation in our DFT code, 13 runs (164 atoms): 214 to 412 s each on 16 vCPUs (AMD EPYC, Intel Xeon).", "search of the dopant's sites with the learned potential PET-MAD (164 atoms): 566 s on 16 vCPUs (AMD EPYC).", "r²SCAN single point in our DFT code, 23 runs (1 to 164 atoms): 5 to 384 s each on 16 vCPUs (AMD EPYC, Intel Xeon).", "HSE06 single point in our DFT code, 5 runs (164 atoms): 262 to 311 s each on 60 vCPUs (AMD EPYC, Intel Xeon).", "HSE06 single point in our DFT code, 5 runs (164 atoms): 110 to 155 s each on 32 vCPUs (AMD EPYC).", "r²SCAN relaxation in our DFT code, 6 runs (328 atoms): 268 to 625 s each on 32 vCPUs (AMD EPYC).", "r²SCAN single point in our DFT code, 3 runs (328 atoms): 433 to 508 s each on 32 vCPUs (AMD EPYC).", "r²SCAN band edges of a bulk crystal in our DFT code, 2 runs (2 atoms): 6 to 7 s each on 16 vCPUs (AMD EPYC).", "HSE06 band edges of a bulk crystal in our DFT code (2 atoms): 9 s on 16 vCPUs (AMD EPYC)."]}